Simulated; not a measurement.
{"formula": "LaMg2GeN", "space_group": "Cmcm", "property": "optical response and colour of a metal", "method": {"name": "r²SCAN", "program": "dft", "known_error": "In our tests on 21 metals, its reflectance near 633 nm missed the measured one by 4 percentage points in the median, but by 19 to 28 in copper, TiN and AuAl₂, and in an earlier test by 38 in VN."}, "notes": ["The spectrum is that of independent particles, without local fields or spin–orbit coupling. The free electrons' damping isn't calculated, but taken as 0.1 eV. The transitions between bands are smeared by 0.1 eV, and their lifetimes, which would smooth peaks and dips, are left out.", "A reflectance is a flat surface's at normal incidence, and the colour is that of its mirror reflection in daylight. They and ε are means over polarisations. The film is free-standing and has that mean ε, and the sunlight is AM1.5G. The sphere is far smaller than the wavelength, and a value for a range is a mean over photon energy. The dip is the lowest clear local minimum from 390 to 750 nm, and its place is only rough.", "r²SCAN misplaces the f levels of La, so the transitions from or to them are unreliable.", "The lowest plasmon is taken as the first energy at which ε₁ rises through zero with an ε₂ under 2, or under 5 if that zero is sharp. The strongest peak of energy loss can lie far higher. Over 8 eV ε₁ often grazes zero, so the plasmon can be many eV wide, and another zero could have counted. Its energy hasn't been tested against measurement."], "caution": "The crystal's structure or ground state is in some doubt; see the notes after the results.", "structure": {"cell": {"a": 3.972, "b": 12.412, "c": 7.657}, "sites": [["La", "4c", 0, 0.4627, 0.25], ["Mg", "8f", 0, 0.16, 0.054], ["Ge", "4c", 0, 0.7341, 0.25], ["N", "4a", 0, 0, 0]], "relaxed_in": "r²SCAN", "starting_structure": "a calculated one from the Alexandria database"}, "values": {"unscreened_plasma_energy_of_free_electrons_eV": 1.59, "least_unscreened_plasma_energy_over_polarisations_eV": 0.41, "polarisation_of_plasmon_and_onset": "along a", "lowest_plasmon_eV": 13.49, "interband_onset_eV": null, "reflectance_percent": {"450 nm": 42, "550 nm": 45, "633 nm": 44, "650 nm": 43}, "permittivity_at_633_nm": {"ε1": 17, "ε2": 13}, "dip_in_reflectance": {"wavelength_nm": 420, "reflectance_percent": 39}, "interband_ε2": {"0.5 eV": 0.9, "0.75 eV": 1.6, "1 eV": 2.2, "1.25 eV": 4.4, "1.5 eV": 8.3, "2 eV": 14, "3 eV": 12, "5 eV": 9.6}, "colour_CIELAB": {"L*": 73, "a*": -1, "b*": 3, "C*": 3}, "sunlight_absorbed_by_an_opaque_piece_percent": 60, "daylight_through_a_10_nm_film_percent": 29, "width_of_hyperbolic_range_eV": 0.24, "absorption_of_a_small_sphere_in_water_um2_per_um3": {"400 to 700 nm": 11, "700 to 1350 nm": 2.0}, "mean_interband_ε2_from_800_to_2500_nm": 3.4}, "ground_state": {"method": "r²SCAN", "program": "dft", "energy_above_hull_meV_per_atom": 63, "magnetic_order": "none"}, "notes_on_the_results": {"notes": ["The free electrons' plasma energy is 1.59 eV (2.2 along a, 0.4 along b and 1.6 along c). The plasmon is given for light polarised along a, where the crystal conducts best. That polarisation's ε₁ first rises through zero at 0.61 eV, but with an ε₂ of 3.6 that is too damped to count as a plasmon. With such a loss a zero counts only if its width is under a fifth of its energy, and this one's width is 0.13 eV, which depends on the assumed damping. The lowest zero that is sharp, or has little loss, is the plasmon at 13.49 eV.", "Up to 8 eV, the mean ε₂ of the transitions between bands has local peaks of 16 at 2.1 eV and 15 at 3.7 eV. For light polarised along a, the ε₂ of the transitions between bands is already over 1 at 0.3 eV, the lowest energy that is looked at, so no onset is given. A clear window, in which it stays under 1 just above the plasmon, is looked for only where the plasmon lies under 5 eV.", "At 633 nm, by axis, ε is 15 + 11i along a, 19 + 5.4i along b and 16 + 23i along c. Depending on the polarisation, it reflects 40% along a, 40% along b and 51% along c, a contrast of 11 points.", "Between 0.5 and 5 eV, a small sphere of it in water absorbs with its most prominent peak at 0.56 eV, where its cross-section for each volume is 5.4 μm² per μm³ and ε is −3.2 + 3.9i for the polarisation that absorbs most. By 5 eV that cross-section has risen further, to 52. The sphere's plasmon needs ε₁ near −3.5 and a small ε₂.", "From 0.3 eV, the lowest energy that is looked at, to 0.54 eV the crystal is hyperbolic: ε₁ is negative for one polarisation and positive for another, and in both larger in size than ε₂. The loss matters least at 0.36 eV, where ε is −31 + 12i along a, 11 + 0.63i along b and −3.4 + 6.4i along c. Its upper end is set by the negative ε₁, and just beyond it ε is −4.0 + 4.0i along a.", "The remaining notes are on the crystal's structure and ground state.", "The ground state's bands, in r²SCAN, touch or overlap only slightly, and that functional can close a real gap."]}, "run_times": {"this_property": ["r²SCAN single point with independent-particle optics (10 atoms, 324 k-points, 131 bands, k·p interpolation between the k-points): 73 s on 4 vCPUs (AMD EPYC)."]}}